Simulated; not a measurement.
{"formula": "Hf2Cu", "space_group": "I4/mmm", "property": "surface energy and work function", "of": {"face": "(1 0 1)", "terminations": ["Hf, with Hf at 0.95 Å beneath it as cut", "Cu, with Hf at 1.05 Å beneath it as cut"]}, "method": {"name": "r²SCAN on a slab", "program": "dft", "known_error": "In our r²SCAN tests, work functions were 0.2 eV too low on average and up to 0.7 (37 faces of 16 crystals), and five elements' mean surface energies within 21% of measurement; compounds' are untested."}, "notes": ["The surface stress is rough: in our test on one face of a metal, it went from 0.8 to 1.9 N/m with the mesh and the thickness.", "The slab's two sides differ, so its energy and stress are their means, and any pair of numbers is in the order of the terminations.", "The slab is bare and stoichiometric. A learned potential (PET-OMat) chose its cut and starting positions, from which r²SCAN relaxed it, with its middle held. A reconstruction may have been missed, and no other thickness was tried.", "The values leave out spin–orbit coupling."], "structure": {"cell": {"a": 3.159, "c": 11.143}, "sites": [["Hf", "4e", 0, 0, 0.344], ["Cu", "2a", 0, 0, 0]], "relaxed_in": "r²SCAN", "starting_structure": "a measured one from the Crystallography Open Database", "slab": {"atoms": 15, "thickness_A": 15.2, "surface_cell": {"a": 3.16, "b": 6.0, "gamma": 105.3}}}, "values": {"mean_surface_energy_J_per_m2": 2.22, "work_function_eV": [3.66, 4.12], "mean_tensile_surface_stress_averaged_over_directions_N_per_m": 1.8, "outer_atoms_move_out_from_slab_middle_A": [{"Hf": -0.13}, {"Cu": -0.2}]}, "ground_state": {"method": "r²SCAN", "program": "dft", "energy_above_hull_meV_per_atom": 0, "magnetic_order": "none"}, "notes_on_the_results": {"notes": ["The cut breaks 21.9 Hf–Cu (2.83 Å), 21.9 Hf–Hf (3.06 to 3.16 Å) and 5.5 Cu–Cu (3.16 Å) bonds per nm², for the two new faces together.", "Another cut of this face gives 2.2 J/m²."]}, "run_times": {"this_property": ["The learned potential PET-OMat, first guess at the structure, which DFT may not use (3 atoms): 8 s on 4 vCPUs (AMD EPYC).", "The learned potential PET-OMat, screening and relaxations of candidate slabs, 3 runs (at most 112 atoms): from 28 s (1 face) to 2.1 min (13 faces) on 16 vCPUs (AMD EPYC), summing to 3.1 min.", "r²SCAN relaxation in a fixed cell, 5 runs (cell with vacuum): from 18 s (9 atoms, 144 k-points, 4 steps) to 1.9 min (30 atoms, 48 k-points, 6 steps) on 16 vCPUs (AMD EPYC), summing to 4.5 min.", "r²SCAN single point, 5 runs: from 35 s to 63 s (both of those: 3 atoms, 3,888 k-points) on 4 vCPUs (AMD EPYC), summing to 4.4 min.", "r²SCAN single point, 5 runs: from 35 s (18 atoms, 162 k-points, cell with vacuum) to 97 s (15 atoms, 162 k-points, cell with vacuum) on 16 vCPUs (AMD EPYC), summing to 4.6 min.", "Together these used 3.6 vCPU-hours.", "These runs were for 5 cuts of its faces together."]}}